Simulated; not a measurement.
{"material": "amorphous SiO₂/largely crystalline HfO₂ with an oxide layer of 50% Ag and 50% Sn", "family": "dipole layers between amorphous silica and largely crystalline hafnia", "design": {"dopant": "Ag", "codopant": "Sn", "share": 50}, "added_cations_1e14_per_cm2": {"Ag": 3.63, "Sn": 3.63}, "method": "Learned potentials made this structure. NEP89 quenched the two films, and PET-MAD relaxed them, and then, with every mass set to 25 u, melted the middle of the stack at 5000 K, held it at 3200 K for 4.5 ps, cooled it to 1400 K in 9 ps and then to 100 K, and relaxed it. r²SCAN at 500 eV (PAW, Γ point, dipole correction) then relaxed it for up to 12 steps, towards 0.12 eV/Å. Atoms tagged 0 stayed where the potentials put them, and those tagged 2 moved as one body. The undoped stacks' and crystalline oxides' values were calculated beforehand in the DFT code, with the same PAW files. A threshold shift is the vacuum step of a blank, which is the same stack with a layer of HfO₂, less this stack's.", "check_against_measurements": "This method missed its check: for six elements, differences between mean shifts were 0.32 V off, where 0.25 was allowed and predicting no change gives 0.44. That supports a large change's direction, and not its size. The other quantities are unchecked. No measured shift was compared for Ag. No measured shift was compared for Sn.", "limits": "There is no silicon channel, gate metal or fixed charge, and the layer was put at the interface by hand. The potentials have no explicit long-range electrostatics. PET-MAD's energies favour large dipoles more than r²SCAN's do, so it probably exaggerates differences between layers. The slab's free faces can set its gap. The melt's height is fixed by an assumed volume for each oxide, which the added thickness mostly repeats.", "note": "This is one small glass. Its step scatters from glass to glass by 0.6 to 1.2 V, depending on the layer, so only the mean of many is a prediction. A state's shares are as the DFT code divides it among the atoms, and another division would give other shares.", "zero_of_the_shifts": "The blank only adds HfO₂ to HfO₂, which should shift nothing, yet its vacuum step lies 0.26 ± 0.05 V from that of the stack with no layer, for an unknown cause. So the zero of these shifts is unsure by about that much, and those from the blank were mostly more negative than the measured ones.", "threshold_shift_of_all_cells_V": {"mean": -0.548, "standard_error": 0.089, "cells": 108, "mean_from_the_stack_with_no_layer": -0.274}, "left_out_of_the_mean_because": "the gap was under 0.2 eV", "r2SCAN": {"vacuum_step_hafnia_less_silica_eV": -0.861, "slab_gap_eV": 0.018, "highest_filled_state_shares": {"Si": 0.02, "O": 0.47, "Hf": 0.01, "Ag": 0.37, "Sn": 0.13}, "lowest_empty_state_shares": {"Si": 0.02, "O": 0.47, "Hf": 0.01, "Ag": 0.37, "Sn": 0.13}, "threshold_shift_V": -1.444, "largest_force_left_eV_per_angstrom": 0.11, "dopants": {"Ag": {"effective_coordination_number": 3.52, "oxygen_bond_angstrom": 2.33, "share_of_its_oxygens_on_Si": 0.64, "share_of_its_oxygens_on_Hf": 0.64}, "Sn": {"effective_coordination_number": 4.53, "oxygen_bond_angstrom": 2.008, "share_of_its_oxygens_on_Si": 0.58, "share_of_its_oxygens_on_Hf": 0.58}}, "Si_O_Si_bridges": 40, "oxygens_on_one_Si": 17, "O_O_bonds": 0}, "structure_from_the_learned_potentials": {"cell_angstrom": [10.5, 10.5, 29.0], "elements": "Si O Si Si Si O O Si O O Si O O O O O Si O Si O O O O Si O Si Si O O O O Si O O O Si Si Si O O O Si Si Si Si O Si O O O O O O Si O O Si O O O O O O O O O Si O O Si O O Hf Hf O O O O Hf O Hf O O O O O O O Hf O O O O Hf Hf O O O Hf Hf O O Hf Hf O O O Hf O O O O O O O Hf Hf O Hf O O O O O O O O Hf O Hf O Hf Hf O O Hf O Hf O Hf O Hf Hf O Ag O O Ag Sn Ag O O O O Sn O Sn Sn O O O Ag", "tags": "000101000001100001110101011000110100001110110110101011000011010011101011212221211122111211212222122122212211221122212211112211121211211221221111111111111111111111", "positions_angstrom": [[4.517, 4.554, 6.24], [3.075, 4.313, 6.934], [4.161, 9.939, 6.257], [7.941, 7.177, 12.423], [8.043, 7.101, 6.323], [4.023, 2.136, 12.261], [4.951, 3.144, 5.584], [3.866, 0.668, 8.738], [1.1, 3.578, 8.6], [8.564, 9.489, 8.689], [5.426, 1.963, 6.601], [5.936, 0.282, 11.937], [0.058, 4.107, 13.133], [9.339, 2.092, 8.328], [1.422, 2.11, 6.493], [8.844, 5.83, 5.726], [1.598, 0.598, 7.074], [4.012, 0.509, 10.291], [3.396, 3.647, 12.327], [8.071, 8.308, 11.309], [9.036, 8.365, 6.385], [4.466, 4.768, 11.784], [6.899, 2.22, 7.166], [10.429, 2.023, 16.172], [2.257, 0.732, 8.552], [5.243, 6.134, 11.314], [7.405, 0.773, 12.405], [7.51, 6.721, 7.821], [4.508, 1.939, 7.955], [8.569, 0.456, 6.432], [0.124, 8.807, 16.273], [4.937, 0.264, 16.22], [5.689, 4.797, 7.347], [6.094, 0.196, 15.107], [2.621, 10.382, 6.038], [6.006, 6.187, 8.119], [9.541, 4.578, 6.442], [8.461, 1.982, 6.947], [4.346, 7.44, 11.746], [5.612, 6.091, 9.705], [8.36, 0.769, 11.13], [9.264, 9.726, 7.221], [4.17, 8.398, 13.082], [6.906, 9.315, 14.516], [1.624, 3.633, 7.047], [10.187, 6.181, 14.872], [0.548, 3.224, 11.817], [5.227, 0.574, 5.786], [6.62, 6.272, 12.147], [0.638, 4.596, 6.183], [9.222, 6.188, 12.405], [5.017, 7.252, 7.399], [0.666, 1.7, 12.204], [4.397, 0.63, 11.857], [9.304, 4.631, 8.076], [4.519, 5.859, 5.249], [5.155, 7.275, 5.772], [0.322, 10.137, 7.266], [7.887, 10.196, 13.528], [3.969, 9.458, 16.298], [6.736, 7.377, 5.388], [0.57, 3.571, 16.21], [4.384, 8.617, 5.351], [4.37, 9.854, 7.897], [9.058, 10.094, 18.174], [9.997, 3.547, 10.563], [9.531, 5.231, 13.68], [8.979, 3.137, 5.925], [4.102, 1.598, 15.946], [10.008, 3.449, 8.961], [5.611, 8.551, 13.824], [9.876, 2.022, 17.758], [3.768, 2.953, 22.231], [3.697, 9.149, 18.34], [9.012, 1.542, 21.745], [3.77, 1.581, 23.705], [2.021, 4.071, 21.928], [3.86, 0.164, 19.739], [0.27, 2.956, 22.226], [7.446, 2.647, 19.921], [5.544, 1.306, 19.634], [5.371, 2.758, 18.351], [5.517, 1.542, 21.745], [3.766, 6.841, 23.676], [2.225, 2.629, 18.042], [2.119, 7.858, 18.093], [7.225, 0.127, 19.734], [2.023, 9.328, 21.917], [5.52, 6.61, 19.618], [5.476, 8.008, 18.139], [7.269, 4.402, 23.749], [0.203, 7.93, 19.942], [3.765, 4.399, 23.751], [0.272, 8.211, 22.197], [5.517, 5.549, 23.314], [9.017, 4.068, 21.934], [0.291, 2.679, 20.047], [3.775, 9.637, 23.735], [9.022, 0.286, 23.322], [0.405, 9.188, 18.294], [5.517, 4.069, 21.939], [0.271, 4.401, 23.744], [7.272, 8.208, 22.201], [3.776, 4.073, 18.442], [0.268, 6.841, 23.669], [5.514, 6.796, 21.723], [3.78, 5.49, 19.901], [8.987, 6.379, 19.595], [5.526, 9.326, 21.92], [2.021, 6.801, 21.718], [0.324, 0.141, 19.916], [1.264, 1.237, 15.717], [7.266, 1.583, 23.706], [0.273, 9.639, 23.735], [0.271, 1.582, 23.696], [9.116, 1.149, 19.566], [3.773, 8.208, 22.198], [7.266, 6.841, 23.677], [7.076, 3.977, 18.329], [3.767, 7.975, 20.099], [0.228, 5.414, 19.947], [8.747, 7.453, 17.824], [9.013, 6.797, 21.719], [7.276, 9.638, 23.74], [7.221, 5.427, 19.905], [5.534, 5.284, 18.052], [1.927, 5.149, 18.195], [2.02, 5.549, 23.307], [8.178, 4.648, 14.299], [7.266, 2.955, 22.232], [3.62, 4.404, 16.441], [7.264, 9.127, 18.278], [9.018, 5.549, 23.31], [7.175, 2.257, 13.017], [7.326, 7.964, 20.005], [5.524, 0.287, 23.324], [2.025, 1.545, 21.743], [1.971, 6.545, 19.642], [9.021, 9.326, 21.918], [2.024, 0.287, 23.321], [2.005, 10.382, 18.099], [2.068, 1.313, 19.601], [2.631, 2.882, 15.7], [7.96, 7.779, 13.99], [1.978, 5.881, 14.21], [9.26, 1.703, 15.143], [2.961, 3.78, 13.887], [3.993, 6.616, 16.006], [9.138, 7.655, 15.779], [1.914, 9.627, 15.058], [7.124, 3.173, 16.539], [9.019, 4.726, 18.192], [5.638, 0.114, 17.749], [3.079, 7.802, 14.107], [9.323, 9.647, 10.52], [7.472, 8.862, 16.05], [0.365, 3.91, 18.364], [7.706, 2.81, 14.778], [2.045, 3.828, 11.437], [3.681, 2.692, 20.169], [3.62, 9.908, 12.618], [1.237, 0.257, 10.76]]}, "structure_after_r2SCAN": {"cell_angstrom": [10.5, 10.5, 29.0], "elements": "Si O Si Si Si O O Si O O Si O O O O O Si O Si O O O O Si O Si Si O O O O Si O O O Si Si Si O O O Si Si Si Si O Si O O O O O O Si O O Si O O O O O O O O O Si O O Si O O Hf Hf O O O O Hf O Hf O O O O O O O Hf O O O O Hf Hf O O O Hf Hf O O Hf Hf O O O Hf O O O O O O O Hf Hf O Hf O O O O O O O O Hf O Hf O Hf Hf O O Hf O Hf O Hf O Hf Hf O Ag O O Ag Sn Ag O O O O Sn O Sn Sn O O O Ag", "tags": "000101000001100001110101011000110100001110110110101011000011010011101011212221211122111211212222122122212211221122212211112211121211211221221111111111111111111111", "positions_angstrom": [[4.517, 4.554, 6.24], [3.075, 4.313, 6.934], [4.161, 9.939, 6.257], [8.121, 7.177, 12.322], [8.043, 7.101, 6.323], [4.196, 2.227, 12.188], [4.951, 3.144, 5.584], [3.866, 0.668, 8.738], [1.1, 3.578, 8.6], [8.564, 9.489, 8.689], [5.426, 1.963, 6.601], [6.105, 0.425, 11.727], [0.289, 4.166, 13.028], [9.339, 2.092, 8.328], [1.422, 2.11, 6.493], [8.844, 5.83, 5.726], [1.598, 0.598, 7.074], [3.974, 0.494, 10.3], [3.514, 3.712, 12.223], [8.16, 8.298, 11.184], [9.036, 8.365, 6.385], [4.572, 4.849, 11.741], [6.899, 2.22, 7.166], [10.733, 2.098, 15.982], [2.257, 0.732, 8.552], [5.375, 6.197, 11.312], [7.562, 0.893, 12.257], [7.51, 6.721, 7.821], [4.508, 1.939, 7.955], [8.569, 0.456, 6.432], [0.475, 8.945, 16.042], [5.279, 0.399, 16.02], [5.689, 4.797, 7.347], [6.416, 0.279, 14.897], [2.621, 10.382, 6.038], [6.006, 6.187, 8.119], [9.541, 4.578, 6.442], [8.461, 1.982, 6.947], [4.509, 7.51, 11.794], [5.66, 6.145, 9.704], [8.509, 0.906, 10.966], [9.264, 9.726, 7.221], [4.373, 8.5, 13.101], [7.192, 9.37, 14.348], [1.624, 3.633, 7.047], [10.516, 6.32, 14.694], [0.688, 3.251, 11.731], [5.227, 0.574, 5.786], [6.788, 6.277, 12.101], [0.638, 4.596, 6.183], [9.445, 6.25, 12.26], [5.017, 7.252, 7.399], [0.785, 1.713, 12.152], [4.555, 0.721, 11.798], [9.304, 4.631, 8.076], [4.519, 5.859, 5.249], [5.155, 7.275, 5.772], [0.322, 10.137, 7.266], [8.097, 10.229, 13.26], [4.273, 9.613, 16.093], [6.736, 7.377, 5.388], [0.894, 3.636, 15.989], [4.384, 8.617, 5.351], [4.37, 9.854, 7.897], [9.411, 10.224, 17.981], [10.047, 3.537, 10.563], [9.824, 5.339, 13.555], [8.979, 3.137, 5.925], [4.454, 1.722, 15.703], [10.008, 3.449, 8.961], [5.834, 8.569, 13.805], [10.206, 2.14, 17.561], [4.138, 3.116, 22.018], [4.041, 9.301, 18.182], [9.381, 1.706, 21.533], [4.14, 1.744, 23.493], [2.39, 4.234, 21.716], [4.222, 0.315, 19.552], [0.639, 3.12, 22.014], [7.818, 2.791, 19.707], [5.897, 1.469, 19.443], [5.726, 2.912, 18.151], [5.886, 1.706, 21.532], [4.136, 7.004, 23.464], [2.603, 2.748, 17.803], [2.47, 7.997, 17.899], [7.564, 0.274, 19.524], [2.393, 9.491, 21.704], [5.886, 6.763, 19.416], [5.821, 8.145, 17.893], [7.638, 4.565, 23.537], [0.552, 8.067, 19.732], [4.135, 4.562, 23.539], [0.641, 8.374, 21.985], [5.886, 5.712, 23.102], [9.387, 4.231, 21.722], [0.659, 2.82, 19.82], [4.144, 9.8, 23.523], [9.391, 0.45, 23.11], [0.754, 9.335, 18.131], [5.886, 4.232, 21.727], [0.64, 4.564, 23.531], [7.641, 8.371, 21.989], [4.142, 4.216, 18.249], [0.637, 7.004, 23.456], [5.884, 6.959, 21.51], [4.14, 5.645, 19.674], [9.349, 6.521, 19.409], [5.895, 9.489, 21.708], [2.39, 6.964, 21.506], [0.68, 0.279, 19.709], [1.572, 1.268, 15.562], [7.635, 1.746, 23.494], [0.642, 9.802, 23.523], [0.64, 1.745, 23.484], [9.459, 1.281, 19.384], [4.142, 8.372, 21.986], [7.635, 7.004, 23.465], [7.438, 4.117, 18.14], [4.144, 8.125, 19.88], [0.58, 5.548, 19.735], [9.117, 7.593, 17.617], [9.382, 6.961, 21.507], [7.645, 9.801, 23.528], [7.577, 5.569, 19.698], [5.898, 5.438, 17.825], [2.269, 5.263, 17.986], [2.39, 5.712, 23.095], [8.473, 4.777, 14.206], [7.636, 3.118, 22.02], [3.981, 4.515, 16.207], [7.611, 9.29, 18.081], [9.388, 5.712, 23.097], [7.378, 2.357, 12.909], [7.68, 8.11, 19.775], [5.893, 0.45, 23.112], [2.394, 1.708, 21.531], [2.321, 6.676, 19.44], [9.39, 9.489, 21.705], [2.394, 0.45, 23.109], [2.362, 10.518, 17.915], [2.429, 1.46, 19.409], [2.958, 2.979, 15.584], [8.205, 7.846, 13.854], [2.396, 5.967, 14.569], [9.586, 1.774, 14.924], [3.06, 3.879, 13.759], [4.679, 6.771, 16.063], [9.469, 7.777, 15.608], [2.266, 9.791, 14.996], [7.497, 3.213, 16.394], [9.375, 4.878, 17.966], [5.968, 0.254, 17.536], [3.185, 8.0, 14.094], [9.349, 9.696, 10.479], [7.837, 9.016, 15.869], [0.696, 4.04, 18.16], [8.04, 2.916, 14.622], [2.188, 3.78, 11.28], [4.029, 2.853, 19.943], [3.873, 10.029, 12.679], [1.268, 0.293, 10.717]]}, "run_times": ["melt and quench of 2 cells with the learned potential PET-MAD, 64 runs (162 atoms): 2,588 to 4,811 s each on 4 vCPUs (AMD EPYC, Intel Xeon).", "r²SCAN relaxation, 127 runs (162 atoms): 123 to 1,212 s each on 16 vCPUs (AMD EPYC, Intel Xeon).", "HSE06 single point, 3 runs (162 atoms): 427 to 565 s each on 16 vCPUs (AMD EPYC)."]}